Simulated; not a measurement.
{"formula": "Na5PaS5", "space_group": "C2/m", "property": "effective masses", "method": {"name": "r²SCAN without spin–orbit coupling or phonons, as the bare bands' conductivity masses, averaged over each edge's carriers at 300 K", "program": "The DFT code and BoltzTraP2 26.3.1"}, "notes": ["A carrier's mass is the harmonic mean over directions.", "The distance to the next band is the least at one k-point, among the states within 0.1 eV of the edge.", "A density-of-states mass gives the effective density of states at 300 K, and can lie under the conductivity mass where a band isn't parabolic.", "Values are capped at 50 mₑ. A heavier mass is only rough, and the interpolation's noise can make it far too light.", "In reality an actinide's 5f bands are much changed by spin–orbit coupling and by correlation, which are left out, so the figures for any edge that is made of them are only a rough guide.", "Coordinates of k are in the reciprocal axes of the conventional cell.", "The remaining notes are on the crystal's structure and ground state.", "Few compounds of Pa have been made, so a missing competing phase is likelier than usual.", "The gap in r²SCAN is typically 20 to 30% too narrow, by our tests.", "With spin–orbit coupling a gap in r²SCAN is usually too narrow, so it needn't be nearer the real one than the gap without."], "caution": "Some of these results are doubtful; see the notes after them.", "values": {"electron_mass_mₑ": 23, "electron_masses_by_direction_mₑ": {"along b": 9.3, "at 12° from c": "over 50", "at 12° from the normal to the bc plane": "over 50"}, "electron_density_of_states_mass_mₑ": 18, "effective_density_of_conduction_states_at_300_K_per_cm3": 1.9e+21, "conduction_bottom_at": "zone-boundary point k = (0.5, 0.5, 0)", "distance_to_the_next_conduction_band_eV": 0.03, "hole_mass_mₑ": 3.0, "hole_masses_by_direction_mₑ": {"at 5° from c": 1.9, "at 5° from the normal to the bc plane": 4.4, "along b": 4.5}, "hole_density_of_states_mass_mₑ": 7.1, "effective_density_of_valence_states_at_300_K_per_cm3": 4.7e+20, "valence_top_at": "near k = (0.66, 0.02, 0.05)", "distance_to_the_next_valence_band_eV": 0.01}, "structure": {"cell": {"a": 13.175, "b": 5.488, "c": 7.899, "beta": 108.44}, "sites": [["Na", "2a", 0, 0, 0], ["Na", "4i", 0.3051, 0, 0.1728], ["Na", "4i", 0.3171, 0, 0.6406], ["Pa", "2c", 0, 0, 0.5], ["S", "2d", 0, 0.5, 0.5], ["S", "4i", 0.1429, 0, 0.3317], ["S", "4i", 0.1531, 0, 0.812]], "relaxed_in": "r²SCAN", "starting_structure": "a calculated one from the Open Quantum Materials Database"}, "ground_state": {"method": "r²SCAN", "program": "dft", "energy_above_hull_meV_per_atom": 11, "magnetic_order": "none"}, "notes_on_the_results": {"notes": ["Electrons, whose edge lies at the zone-boundary point k = (0.5, 0.5, 0): 9.31 mₑ along b, 65 at 12° from c and 150 at 12° from the normal to the bc plane, with a harmonic mean of 23.2. Their density-of-states mass, with all bands and valleys, is 17.9 mₑ. At the edge's own wavevector, the next band lies 0.04 eV higher. Among the states within 0.1 eV of the edge, that vertical distance falls to about 0.03 eV."], "on_the_method": {"known_error": "We have no test on bands as narrow as its electrons' and holes', whose masses depend strongly on the functional, and whose real carriers often hop as small polarons."}}, "run_times": {"this_property": ["r²SCAN single point with band energies, 5 runs (11 atoms, 36 k-points): from 5 s (bands at 69 k-points) to 21 s (bands at 320 k-points) on 16 vCPUs, summing to 62 s.", "r²SCAN single point with band energies (11 atoms, 36 k-points, bands at 1 k-point): 10 s on 4 vCPUs (Intel Xeon).", "BoltzTraP2, band interpolation and Boltzmann transport (11 atoms, 9 bands, 586 irreducible k-points): 8 s on 4 vCPUs (AMD EPYC).", "Together these used 18 vCPU-minutes."]}}